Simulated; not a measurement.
{"formula": "NiSO4", "space_group": "Cmcm", "property": "lattice thermal conductivity", "of": {"temperature_K": 300}, "method": {"name": "the phonons' Boltzmann equation with three-phonon, four-phonon and isotope scattering but none by spins, and wave-like tunnelling between branches, on forces from r²SCAN+U", "program": "The DFT code, phono3py 4.13 and FourPhonon 1.3, with our own scripts for the force constants", "known_error": "In our test of r²SCAN near 300 K on 44 crystals that are bonded in three dimensions, it lay typically 13% above single crystals' measured values and 50% above polycrystals', and one in ten was off by a factor of 2. None of those was a metal or a magnet, or held hydrogen."}, "notes": ["The crystal is taken as perfectly ordered, and any mixing of its elements on one kind of site, as in a solid solution, would usually lower the conductivity, and greatly if their masses differ widely.", "The conductivity is a mean over directions, for the perfect lattice as it is at 0 K, whether or not that survives to this temperature.", "The force constants were fitted to the forces in 58 randomly displaced supercells, with Born charges found by perturbation theory with PBEsol+U, on the crystal as relaxed in that, with a U of 6.2 eV on Ni.", "The forces are those of the antiferromagnetic state that was calculated, at 0 K. Heat that the spins carry is left out, and so is their scattering of phonons. That scattering would lower the lattice's part, above all where the spins are disordered. In our test at 300 K, MnF₂, MnO and MnTe, and NiO and Fe₂O₃ with a U, came out at 0.7 to 1.4 times their measured conductivities, but Cr₂O₃ at 3.4 times.", "The strongest bonds set the cubic forces' share, which says little of a loosely held atom.", "The carriers' medians are weighted by the heat that each mode carries, and that of the free path needn't be the product of the other two. These medians follow whichever modes still carry the heat, so more scattering can raise them.", "Branches are counted from the lowest at each wavevector.", "The phonons' mesh has 630 wavevectors, and a listed mode's share of the heat is that of all its equivalent wavevectors together. The modes nearest Γ also stand for the longer waves that the mesh misses, so their shares, and those of the lowest frequencies, depend on the mesh.", "Tunnelling between branches is in the conductivity, and is left out of the shares of the heat and of the medians.", "The grains' walls are taken to scatter every phonon. The values by axis within one grain have the bulk crystal's tunnelling.", "An element's sites are numbered in the order in which the structure lists them.", "The heat capacity and the diffusivity too are the vibrations' alone.", "Wavevectors q are in the reciprocal axes of the conventional cell.", "The remaining notes are on the crystal's structure and ground state.", "In our tests on oxides of divalent Mn or Ni, the gap in r²SCAN with a U was mostly too narrow, by up to 1.8 eV.", "r²SCAN+U can choose the wrong magnetic order, or give one to a crystal that really has none."], "structure": {"cell": {"a": 5.17, "b": 7.864, "c": 6.323}, "sites": [["Ni", "4a", 0, 0, 0], ["S", "4c", 0, 0.3516, 0.25], ["O", "8f", 0, 0.2516, 0.0564], ["O", "8g", 0.2352, 0.4649, 0.25]], "relaxed_in": "r²SCAN+U (U = 2.4 eV on Ni)", "starting_structure": "a measured one from the Crystallography Open Database"}, "values": {"conductivity_W_per_m_K": 11, "conductivity_by_axis_W_per_m_K": {"a": 13, "b": 9.6, "c": 9.3}, "isotopically_pure_conductivity_W_per_m_K": 11, "conductivity_in_100_nm_grains_W_per_m_K": 7.4, "conductivity_by_axis_within_one_100_nm_grain_W_per_m_K": {"a": 9.5, "b": 5.8, "c": 6.8}, "frequency_below_which_heat_is_carried_in_100_nm_grains_cm-1": {"50%": 117, "90%": 229}, "percent_of_heat_by_the_lowest_three_branches_in_100_nm_grains": 66, "lattice_thermal_diffusivity_mm2_per_s": 4.3, "isochoric_heat_capacity_MJ_per_m3_K": 2.49, "heat_carriers": {"median_free_path_nm": 27, "median_speed_km_per_s": 3.5, "median_lifetime_ps": 7.7, "percent_of_heat_capacity_that_carries_half_the_heat": 2.0}, "frequency_below_which_heat_is_carried_cm-1": {"50%": 99, "90%": 209}, "percent_of_heat_by_frequency_cm-1": {"0 to 50": 18, "50 to 100": 33, "100 to 150": 28, "150 to 200": 10, "200 to 250": 5, "250 to 300": 2, "over 300": 3}, "percent_of_heat_by_branch": {"1": 29, "2": 20, "3": 26, "4": 4, "5": 4, "6": 3, "7 to 36": 14}, "modes_that_carry_the_most_heat": [{"branch": 3, "at": "q = (0, 1/5, 0)", "equivalent_wavevectors": 2, "frequency_cm-1": 52, "speed_km_per_s": 6.0, "lifetime_ps": 60, "percent_of_heat": 4.4}, {"branch": 1, "at": "q = (1/9, 0, 1/7)", "equivalent_wavevectors": 4, "frequency_cm-1": 37, "speed_km_per_s": 3.5, "lifetime_ps": 70, "percent_of_heat": 2.5}, {"branch": 3, "at": "q = (1/9, 1/5, 0)", "equivalent_wavevectors": 4, "frequency_cm-1": 74, "speed_km_per_s": 6.7, "lifetime_ps": 16, "percent_of_heat": 2.2}, {"branch": 3, "at": "q = (0, 0, 1/7)", "equivalent_wavevectors": 2, "frequency_cm-1": 42, "speed_km_per_s": 5.4, "lifetime_ps": 36, "percent_of_heat": 1.8}, {"branch": 3, "at": "q = (1/9, 0, 0)", "equivalent_wavevectors": 2, "frequency_cm-1": 57, "speed_km_per_s": 7.7, "lifetime_ps": 18, "percent_of_heat": 1.7}, {"branch": 1, "at": "q = (1/9, 0, 0)", "equivalent_wavevectors": 2, "frequency_cm-1": 26, "speed_km_per_s": 3.7, "lifetime_ps": 79, "percent_of_heat": 1.7}, {"branch": 1, "at": "q = (0, 1/5, 1/7)", "equivalent_wavevectors": 4, "frequency_cm-1": 39, "speed_km_per_s": 3.5, "lifetime_ps": 43, "percent_of_heat": 1.6}, {"branch": 1, "at": "q = (1/9, 1/5, 1/7)", "equivalent_wavevectors": 8, "frequency_cm-1": 47, "speed_km_per_s": 3.5, "lifetime_ps": 23, "percent_of_heat": 1.6}], "heat_capacity_weighted_anharmonic_linewidth_percent_of_frequency": 1.2, "cubic_forces_at_classical_thermal_displacements_percent_of_harmonic": 12, "four_phonon_percent_of_heat_carrying_phonons_scattering": 8, "tunnelling_percent_of_conductivity": 2}, "ground_state": {"method": "r²SCAN+U", "program": "dft", "energy_above_hull_meV_per_atom": 0, "magnetic_order": "antiferromagnetic"}, "notes_on_the_results": {"notes": ["The conductivity would be 9% higher without four-phonon scattering, and 1% higher in the relaxation-time approximation.", "Our own correction for the longest sound waves, which phono3py's mesh samples poorly, gives 12% of the conductivity.", "Tunnelling isn't calculated again for the mean values without four-phonon scattering, with one isotope of each element and in grains, but is held at 0.22 W/(m K).", "By the fitted force constants, the lowest optical mode at Γ is 162 cm⁻¹, moving the atoms mostly along a, with 97% of its kinetic energy on Ni; and the lowest mode of the waves that double the cell, at q = (0, 0, 1/2), is 101 cm⁻¹, moving the atoms mostly along b, with 43% of its kinetic energy on Ni, 40% on O (21% on O1 and 20% on O2) and 17% on S.", "A separate calculation of its harmonic spectrum, by frozen waves, found no imaginary mode at its own wavevectors."]}, "run_times": {"this_property": ["Drawing of randomly displaced supercells: 2 s on 4 vCPUs (AMD EPYC).", "r²SCAN+U single point, 47 runs (spin-polarised): from 36 s (72 atoms, 6 k-points) to 5.0 min (120 atoms, 2×2×2 k-mesh) on 4 vCPUs, summing to 84 min.", "r²SCAN+U single point, 7 runs (spin-polarised): from 17 s (96 atoms, 4 k-points) to 64 s (120 atoms, 6 k-points) on 16 vCPUs, summing to 4.2 min.", "r²SCAN+U single point, 8 runs (spin-polarised): from 4 s (120 atoms, 4 k-points) to 4 s (96 atoms, 2×2×2 k-mesh) on one H100 GPU, summing to 31 s.", "PBEsol+U single point (24 atoms, 36 k-points, spin-polarised): 14 s on 4 vCPUs (AMD EPYC).", "PBEsol+U single point (24 atoms, 144 k-points, spin-polarised): 12 s on 16 vCPUs (AMD EPYC).", "PBEsol+U relaxation (24 atoms, 36 k-points, spin-polarised, 6 steps): 9 s on 16 vCPUs (AMD EPYC).", "PBEsol+U single point with band energies, 2 runs (24 atoms, 144 k-points, spin-polarised): 11 s (bands at 14 k-points) and 21 s (bands at 73 k-points) on 16 vCPUs (AMD EPYC).", "PBEsol+U DFPT permittivity and Born charges with their ground state (24 atoms, 36 k-points, 144-point k-mesh for the field's response in a reduced basis, spin-polarised): 71 s on one H100 GPU.", "phono3py and FourPhonon, phonon Boltzmann transport with three-phonon scattering and randomly sampled four-phonon processes, after a fit of force constants to given forces (12 atoms, 630 three-phonon q-points): 3.5 min on 16 vCPUs (AMD EPYC).", "Together these used 7.9 vCPU-hours and 1.7 min of an H100."]}}